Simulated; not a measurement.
{"material": "amorphous Hf₀.₇Sm₀.₃O₁.₈₅ on 4H-SiC", "family": "amorphous insulators on GaN and silicon carbide", "design": {"channel": "4H-SiC", "host": "Hf", "guest": "Sm", "share": 0.3, "nitrogen": 0}, "what": "one periodic stack of amorphous Hf₀.₇Sm₀.₃O₁.₈₅ and 4H-SiC(0001), with two interfaces", "formula": "Hf23Sm10C120H24O73Si120", "method": "Quenched from the melt with the learned potential PET-MAD, and partly relaxed in r²SCAN (our DFT code) with the channel's inner planes held. The barriers use this stack's line-up, HSE06 edges for the channel, and dielectric-dependent PBE0 edges for the vibrating glass. The channel is two mirrored halves, whose backs are capped with hydrogen and face each other across a gap.", "check_against_measurements": {"summary": "Barriers for holes were compared with 18 photoemission values from three groups, mostly of simple oxides on GaN. A change of insulator within one group's values was 0.63 eV off, against 1.03 eV for predicting no change, but among the metal oxides alone it was hardly better than predicting no change. Barriers for electrons failed the same check (1.6 eV off, no better than no change), and oxynitrides, the interface's own dipole and the other properties are unchecked.", "properties": {"barrier for holes": {"bar": "missed, with an error in a change of 0.63 eV, where 0.5 was allowed and predicting no change gives 1.03", "least_change_taken_as_resolved": "0.65 eV"}}, "failed": {"barrier for electrons": "an error in a change of 1.63 eV, against a bar of 0.50 and 1.60 for predicting no change"}}, "known_limit": "Against 12 measured cases on GaN and SiC, ten of this method's conduction edges were within about 0.8 eV, as often high as low. MgO's was about 3 eV too low, and that of an oxide of Al and Ti 1.5 eV too high. So a change in the barrier for electrons between insulators was no better than predicting none. Where our DFT code holds a lanthanide's 4f shell in the core, it uses pslibrary's PAW files with an added f projector. That projector was set by agreement with VASP, so a repeat in VASP isn't wholly independent.", "caveats": ["The learned potential treated Sm as Y. DFT has Sm with its 4f shell in the core, so the edges leave out any 4f levels.", "By our own rule, a cell is partly crystallised if its cations' strongest Bragg peak is over half a perfect crystal's. Glassy ones have 0.15 to 0.4 of it, and some lie between.", "The hybrid's gaps of these glasses can miss those of real films by about 2 eV either way. Silica's is 9.9 eV against a measured 8.9 (Afanas'ev and Stesmans, 2000), and MgO's barriers on GaN are 2.3 eV for holes and 0.1 for electrons, against a measured 1.2 and 2.8 (Supardan and colleagues, 2019)."], "against_photoemission": "This very pair wasn't compared. In the check's HfO₂ on 4H-SiC, the insulator's conduction edge over the channel's valence edge is 0.23 eV above one group's measured value, and the barrier for holes is 0.57 eV above one group's measured value. This design may miss by another amount.", "quench_ps": 13.8, "partly_crystallised": false, "strongest_bragg_peak_of_the_cations": 0.327, "barriers_ev": {"electrons": 0.629, "holes": 2.27}, "r2scan_gap_at_one_k_point_ev": 2.62, "largest_force_left_ev_angstrom": 0.079, "structure_from_learned_potential": {"lattice_angstrom": [[9.228, 5.328, 0.0], [-9.228, 5.328, 0.0], [0.0, 0.0, 44.218]], "sites_fractional": [["Si", 0.0037, 0.507, 0.6202], ["Si", 0.1737, 0.8392, 0.6189], ["Si", 0.0059, 0.0033, 0.6207], ["Si", 0.1654, 0.3334, 0.6185], ["Si", 0.3359, 0.6699, 0.62], ["Si", 0.3384, 0.1719, 0.6165], ["Si", 0.5002, 0.5002, 0.6208], ["Si", 0.6662, 0.8324, 0.6219], ["Si", 0.5036, 0.0053, 0.6211], ["Si", 0.6706, 0.3382, 0.6205], ["Si", 0.8351, 0.669, 0.6218], ["Si", 0.8324, 0.1656, 0.6192], ["C", 0.1705, 0.6704, 0.6052], ["C", 0.3382, 0.0033, 0.6048], ["C", 0.1676, 0.1684, 0.6046], ["C", 0.3339, 0.5012, 0.6061], ["C", 0.5029, 0.837, 0.6066], ["C", 0.5052, 0.3389, 0.605], ["C", 0.6684, 0.6678, 0.6069], ["C", 0.8351, 0.9988, 0.6067], ["C", 0.6683, 0.1692, 0.6058], ["C", 0.8367, 0.5051, 0.6062], ["C", 0.0023, 0.8352, 0.6067], ["C", 0.999, 0.3359, 0.606], ["Si", 0.1672, 0.6672, 0.5628], ["Si", 0.3345, 0.0001, 0.5625], ["Si", 0.1662, 0.1667, 0.5623], ["Si", 0.3336, 0.5003, 0.5631], ["Si", 0.5007, 0.8342, 0.5634], ["Si", 0.5015, 0.3351, 0.5627], ["Si", 0.6671, 0.6668, 0.5636], ["Si", 0.8333, 0.9991, 0.5634], ["Si", 0.6666, 0.1669, 0.5631], ["Si", 0.8338, 0.5012, 0.5633], ["Si", 0.9998, 0.8333, 0.5633], ["Si", 0.9994, 0.334, 0.5629], ["C", 0.1667, 0.5, 0.5487], ["C", 0.3333, 0.8333, 0.5487], ["C", 0.1667, 1.0, 0.5487], ["C", 0.3333, 0.3333, 0.5487], ["C", 0.5, 0.6667, 0.5487], ["C", 0.5, 0.1667, 0.5487], ["C", 0.6667, 0.5, 0.5487], ["C", 0.8333, 0.8333, 0.5487], ["C", 0.6667, 1.0, 0.5487], ["C", 0.8333, 0.3333, 0.5487], ["C", 0.0, 0.6667, 0.5487], ["C", 0.0, 0.1667, 0.5487], ["Si", 0.1667, 0.5, 0.5059], ["Si", 0.3333, 0.8333, 0.5059], ["Si", 0.1667, 1.0, 0.5059], ["Si", 0.3333, 0.3333, 0.5059], ["Si", 0.5, 0.6667, 0.5059], ["Si", 0.5, 0.1667, 0.5059], ["Si", 0.6667, 0.5, 0.5059], ["Si", 0.8333, 0.8333, 0.5059], ["Si", 0.6667, 1.0, 0.5059], ["Si", 0.8333, 0.3333, 0.5059], ["Si", 0.0, 0.6667, 0.5059], ["Si", 0.0, 0.1667, 0.5059], ["C", 0.1667, 0.6667, 0.4916], ["C", 0.3333, 0.0, 0.4916], ["C", 0.1667, 0.1667, 0.4916], ["C", 0.3333, 0.5, 0.4916], ["C", 0.5, 0.8333, 0.4916], ["C", 0.5, 0.3333, 0.4916], ["C", 0.6667, 0.6667, 0.4916], ["C", 0.8333, 0.0, 0.4916], ["C", 0.6667, 0.1667, 0.4916], ["C", 0.8333, 0.5, 0.4916], ["C", 0.0, 0.8333, 0.4916], ["C", 0.0, 0.3333, 0.4916], ["Si", 0.1667, 0.6667, 0.4489], ["Si", 0.3333, 0.0, 0.4489], ["Si", 0.1667, 0.1667, 0.4489], ["Si", 0.3333, 0.5, 0.4489], ["Si", 0.5, 0.8333, 0.4489], ["Si", 0.5, 0.3333, 0.4489], ["Si", 0.6667, 0.6667, 0.4489], ["Si", 0.8333, 0.0, 0.4489], ["Si", 0.6667, 0.1667, 0.4489], ["Si", 0.8333, 0.5, 0.4489], ["Si", 0.0, 0.8333, 0.4489], ["Si", 0.0, 0.3333, 0.4489], ["C", 1.0, 0.5, 0.4348], ["C", 0.1667, 0.8333, 0.4348], ["C", 0.0, 0.0, 0.4348], ["C", 0.1667, 0.3333, 0.4348], ["C", 0.3333, 0.6667, 0.4348], ["C", 0.3333, 0.1667, 0.4348], ["C", 0.5, 0.5, 0.4348], ["C", 0.6667, 0.8333, 0.4348], ["C", 0.5, 1.0, 0.4348], ["C", 0.6667, 0.3333, 0.4348], ["C", 0.8333, 0.6667, 0.4348], ["C", 0.8333, 0.1667, 0.4348], ["Si", 1.0, 0.5, 0.392], ["Si", 0.1667, 0.8333, 0.392], ["Si", 0.0, 0.0, 0.392], ["Si", 0.1667, 0.3333, 0.392], ["Si", 0.3333, 0.6667, 0.392], ["Si", 0.3333, 0.1667, 0.392], ["Si", 0.5, 0.5, 0.392], ["Si", 0.6667, 0.8333, 0.392], ["Si", 0.5, 1.0, 0.392], ["Si", 0.6667, 0.3333, 0.392], ["Si", 0.8333, 0.6667, 0.392], ["Si", 0.8333, 0.1667, 0.392], ["C", 0.1667, 0.6667, 0.3777], ["C", 0.3333, 0.0, 0.3777], ["C", 0.1667, 0.1667, 0.3777], ["C", 0.3333, 0.5, 0.3777], ["C", 0.5, 0.8333, 0.3777], ["C", 0.5, 0.3333, 0.3777], ["C", 0.6667, 0.6667, 0.3777], ["C", 0.8333, 0.0, 0.3777], ["C", 0.6667, 0.1667, 0.3777], ["C", 0.8333, 0.5, 0.3777], ["C", 0.0, 0.8333, 0.3777], ["C", 0.0, 0.3333, 0.3777], ["H", 0.1667, 0.6667, 0.3535], ["H", 0.3333, 0.0, 0.3535], ["H", 0.1667, 0.1667, 0.3535], ["H", 0.3333, 0.5, 0.3535], ["H", 0.5, 0.8333, 0.3535], ["H", 0.5, 0.3333, 0.3535], ["H", 0.6667, 0.6667, 0.3535], ["H", 0.8333, 0.0, 0.3535], ["H", 0.6667, 0.1667, 0.3535], ["H", 0.8333, 0.5, 0.3535], ["H", 0.0, 0.8333, 0.3535], ["H", 0.0, 0.3333, 0.3535], ["Si", 0.9964, 0.4994, 0.0001], ["Si", 0.1656, 0.8389, 0.0011], ["Si", 0.9984, 0.0009, 1.0], ["Si", 0.1617, 0.3335, 0.9997], ["Si", 0.3303, 0.6684, 0.9995], ["Si", 0.3304, 0.1678, 0.0002], ["Si", 0.4974, 0.5009, 0.0001], ["Si", 0.6625, 0.8343, 0.9997], ["Si", 0.4974, 0.0004, 0.0002], ["Si", 0.6647, 0.334, 0.0005], ["Si", 0.8331, 0.6692, 0.9998], ["Si", 0.8266, 0.1624, 0.0008], ["C", 0.1643, 0.6676, 0.0138], ["C", 0.3333, 0.0039, 0.0146], ["C", 0.1647, 0.1687, 0.0141], ["C", 0.3303, 0.5007, 0.0133], ["C", 0.4967, 0.8329, 0.0142], ["C", 0.4973, 0.3348, 0.0141], ["C", 0.6643, 0.6673, 0.0136], ["C", 0.8301, 0.9975, 0.0142], ["C", 0.6629, 0.1669, 0.0147], ["C", 0.8317, 0.5016, 0.014], ["C", 0.9971, 0.8346, 0.0148], ["C", 0.9962, 0.3325, 0.0141], ["Si", 0.1664, 0.6667, 0.0567], ["Si", 0.3337, 0.001, 0.0571], ["Si", 0.1663, 0.1671, 0.0569], ["Si", 0.3328, 0.5001, 0.0567], ["Si", 0.4994, 0.8331, 0.0569], ["Si", 0.4994, 0.3335, 0.0569], ["Si", 0.6664, 0.6669, 0.0567], ["Si", 0.8327, 0.9991, 0.0569], ["Si", 0.6658, 0.1667, 0.0571], ["Si", 0.8333, 0.5004, 0.0568], ["Si", 0.9992, 0.8334, 0.0571], ["Si", 0.9995, 0.3332, 0.0568], ["C", 0.1667, 0.5, 0.0711], ["C", 0.3333, 0.8333, 0.0711], ["C", 0.1667, 1.0, 0.0711], ["C", 0.3333, 0.3333, 0.0711], ["C", 0.5, 0.6667, 0.0711], ["C", 0.5, 0.1667, 0.0711], ["C", 0.6667, 0.5, 0.0711], ["C", 0.8333, 0.8333, 0.0711], ["C", 0.6667, 1.0, 0.0711], ["C", 0.8333, 0.3333, 0.0711], ["C", 0.0, 0.6667, 0.0711], ["C", 0.0, 0.1667, 0.0711], ["Si", 0.1667, 0.5, 0.1139], ["Si", 0.3333, 0.8333, 0.1139], ["Si", 0.1667, 1.0, 0.1139], ["Si", 0.3333, 0.3333, 0.1139], ["Si", 0.5, 0.6667, 0.1139], ["Si", 0.5, 0.1667, 0.1139], ["Si", 0.6667, 0.5, 0.1139], ["Si", 0.8333, 0.8333, 0.1139], ["Si", 0.6667, 1.0, 0.1139], ["Si", 0.8333, 0.3333, 0.1139], ["Si", 0.0, 0.6667, 0.1139], ["Si", 0.0, 0.1667, 0.1139], ["C", 0.1667, 0.6667, 0.1281], ["C", 0.3333, 0.0, 0.1281], ["C", 0.1667, 0.1667, 0.1281], ["C", 0.3333, 0.5, 0.1281], ["C", 0.5, 0.8333, 0.1281], ["C", 0.5, 0.3333, 0.1281], ["C", 0.6667, 0.6667, 0.1281], ["C", 0.8333, 0.0, 0.1281], ["C", 0.6667, 0.1667, 0.1281], ["C", 0.8333, 0.5, 0.1281], ["C", 0.0, 0.8333, 0.1281], ["C", 0.0, 0.3333, 0.1281], ["Si", 0.1667, 0.6667, 0.1708], ["Si", 0.3333, 0.0, 0.1708], ["Si", 0.1667, 0.1667, 0.1708], ["Si", 0.3333, 0.5, 0.1708], ["Si", 0.5, 0.8333, 0.1708], ["Si", 0.5, 0.3333, 0.1708], ["Si", 0.6667, 0.6667, 0.1708], ["Si", 0.8333, 0.0, 0.1708], ["Si", 0.6667, 0.1667, 0.1708], ["Si", 0.8333, 0.5, 0.1708], ["Si", 0.0, 0.8333, 0.1708], ["Si", 0.0, 0.3333, 0.1708], ["C", 1.0, 0.5, 0.1849], ["C", 0.1667, 0.8333, 0.1849], ["C", 0.0, 0.0, 0.1849], ["C", 0.1667, 0.3333, 0.1849], ["C", 0.3333, 0.6667, 0.1849], ["C", 0.3333, 0.1667, 0.1849], ["C", 0.5, 0.5, 0.1849], ["C", 0.6667, 0.8333, 0.1849], ["C", 0.5, 1.0, 0.1849], ["C", 0.6667, 0.3333, 0.1849], ["C", 0.8333, 0.6667, 0.1849], ["C", 0.8333, 0.1667, 0.1849], ["Si", 1.0, 0.5, 0.2278], ["Si", 0.1667, 0.8333, 0.2278], ["Si", 0.0, 0.0, 0.2278], ["Si", 0.1667, 0.3333, 0.2278], ["Si", 0.3333, 0.6667, 0.2278], ["Si", 0.3333, 0.1667, 0.2278], ["Si", 0.5, 0.5, 0.2278], ["Si", 0.6667, 0.8333, 0.2278], ["Si", 0.5, 1.0, 0.2278], ["Si", 0.6667, 0.3333, 0.2278], ["Si", 0.8333, 0.6667, 0.2278], ["Si", 0.8333, 0.1667, 0.2278], ["C", 0.1667, 0.6667, 0.242], ["C", 0.3333, 0.0, 0.242], ["C", 0.1667, 0.1667, 0.242], ["C", 0.3333, 0.5, 0.242], ["C", 0.5, 0.8333, 0.242], ["C", 0.5, 0.3333, 0.242], ["C", 0.6667, 0.6667, 0.242], ["C", 0.8333, 0.0, 0.242], ["C", 0.6667, 0.1667, 0.242], ["C", 0.8333, 0.5, 0.242], ["C", 0.0, 0.8333, 0.242], ["C", 0.0, 0.3333, 0.242], ["H", 0.1667, 0.6667, 0.2662], ["H", 0.3333, 0.0, 0.2662], ["H", 0.1667, 0.1667, 0.2662], ["H", 0.3333, 0.5, 0.2662], ["H", 0.5, 0.8333, 0.2662], ["H", 0.5, 0.3333, 0.2662], ["H", 0.6667, 0.6667, 0.2662], ["H", 0.8333, 0.0, 0.2662], ["H", 0.6667, 0.1667, 0.2662], ["H", 0.8333, 0.5, 0.2662], ["H", 0.0, 0.8333, 0.2662], ["H", 0.0, 0.3333, 0.2662], ["O", 0.1862, 0.6804, 0.8507], ["O", 0.1402, 0.6327, 0.7748], ["O", 0.8296, 0.1522, 0.6567], ["Hf", 0.2633, 0.0843, 0.6897], ["O", 0.994, 0.1454, 0.9086], ["O", 0.8421, 0.6741, 0.6602], ["O", 0.3742, 0.3255, 0.7628], ["O", 0.1653, 0.8515, 0.9651], ["O", 0.9795, 0.334, 0.7011], ["O", 0.9064, 0.5282, 0.8342], ["O", 0.436, 0.5588, 0.8029], ["Hf", 0.6219, 0.654, 0.6887], ["O", 0.6742, 0.4851, 0.7797], ["O", 0.1492, 0.3244, 0.6558], ["Sm", 0.9771, 0.441, 0.7427], ["O", 0.7025, 0.032, 0.7799], ["Hf", 0.1637, 0.2191, 0.7509], ["Hf", 0.6135, 0.1679, 0.8712], ["O", 0.3438, 0.1778, 0.6527], ["O", 0.258, 0.9025, 0.7949], ["O", 0.1309, 0.8882, 0.7079], ["O", 0.6816, 0.6337, 0.8451], ["Hf", 0.0282, 0.4777, 0.8679], ["O", 0.8142, 0.151, 0.9647], ["Sm", 0.691, 0.2046, 0.6894], ["Sm", 0.4303, 0.8421, 0.6937], ["O", 0.2026, 0.2224, 0.705], ["O", 0.0292, 0.1175, 0.7891], ["O", 0.1586, 0.9721, 0.9035], ["Hf", 0.4878, 0.8602, 0.9305], ["O", 0.9922, 0.4959, 0.9627], ["O", 0.6482, 0.5039, 0.9096], ["Hf", 0.1579, 0.8188, 0.7488], ["O", 0.1379, 0.4869, 0.9079], ["O", 0.9663, 0.6298, 0.8902], ["Sm", 0.4595, 0.3783, 0.8116], ["O", 0.6492, 0.9982, 0.8986], ["O", 0.1816, 0.6655, 0.7103], ["Hf", 0.0856, 0.6989, 0.8133], ["O", 0.4938, 0.985, 0.9635], ["Hf", 0.3078, 0.4949, 0.9309], ["O", 0.7173, 0.1628, 0.8329], ["Sm", 0.7413, 0.3443, 0.8041], ["O", 0.3201, 0.3218, 0.9161], ["Sm", 0.9287, 0.3015, 0.9322], ["O", 0.3803, 0.8747, 0.7454], ["Hf", 0.8982, 0.1687, 0.8141], ["O", 0.6471, 0.992, 0.7137], ["O", 0.2743, 0.1805, 0.8249], ["Sm", 0.0834, 0.6894, 0.9333], ["O", 0.9542, 0.0995, 0.7289], ["O", 0.7808, 0.7968, 0.7187], ["Hf", 0.1498, 0.1128, 0.9302], ["O", 0.497, 0.5026, 0.9617], ["O", 0.452, 0.8081, 0.803], ["Hf", 0.6825, 0.6831, 0.9347], ["O", 0.6555, 0.8166, 0.6592], ["O", 0.1821, 0.8494, 0.6563], ["O", 0.7347, 0.3178, 0.7352], ["O", 0.72, 0.7875, 0.7742], ["Hf", 0.0241, 0.6921, 0.6834], ["Hf", 0.2336, 0.8836, 0.8726], ["Hf", 0.7609, 0.955, 0.7432], ["O", 0.9452, 0.6385, 0.7292], ["O", 0.4983, 0.5042, 0.658], ["O", 0.0114, 0.011, 0.9634], ["O", 0.0191, 0.5336, 0.6572], ["O", 0.9801, 0.765, 0.7812], ["O", 0.33, 0.6662, 0.9614], ["Hf", 0.5482, 0.3191, 0.7432], ["O", 0.5143, 0.178, 0.9085], ["Hf", 0.5083, 0.3176, 0.934], ["O", 0.6791, 0.341, 0.6568], ["Hf", 0.7881, 0.6627, 0.7526], ["O", 0.5082, 0.0123, 0.6585], ["O", 0.0224, 0.02, 0.6583], ["Hf", 0.8273, 0.9909, 0.8858], ["O", 0.8054, 0.8144, 0.9026], ["O", 0.4214, 0.0133, 0.856], ["O", 0.0228, 0.3173, 0.8446], ["O", 0.4902, 0.6715, 0.9153], ["Hf", 0.9904, 0.1633, 0.6836], ["Hf", 0.1402, 0.0114, 0.8042], ["O", 0.6559, 0.3345, 0.9638], ["O", 0.1814, 0.0307, 0.7575], ["Hf", 0.7621, 0.5433, 0.8692], ["Sm", 0.2237, 0.4949, 0.6907], ["O", 0.085, 0.8634, 0.8395], ["O", 0.3355, 0.6709, 0.6571], ["O", 0.8249, 0.9772, 0.8415], ["O", 0.159, 0.3403, 0.9618], ["O", 0.5259, 0.1958, 0.7838], ["O", 0.8299, 0.6745, 0.9624], ["O", 0.9192, 0.3286, 0.7866], ["O", 0.4562, 0.6558, 0.7129], ["Sm", 0.6258, 0.7703, 0.8179], ["Sm", 0.3511, 0.6252, 0.766], ["O", 0.4519, 0.1591, 0.7115], ["O", 0.6488, 0.825, 0.9619], ["O", 0.6298, 0.515, 0.7218], ["O", 0.8311, 0.3308, 0.8893], ["O", 0.3292, 0.176, 0.9624], ["Hf", 0.4823, 0.983, 0.783], ["O", 0.3043, 0.8115, 0.9093], ["O", 0.6196, 0.3466, 0.8496], ["O", 0.1828, 0.4198, 0.7454]]}, "structure_after_r2scan": {"lattice_angstrom": [[9.228, 5.328, 0.0], [-9.228, 5.328, 0.0], [0.0, 0.0, 44.218]], "sites_fractional": [["Si", 0.001, 0.5039, 0.6193], ["Si", 0.1695, 0.8367, 0.6175], ["Si", 0.0026, 0.9997, 0.6198], ["Si", 0.1631, 0.3292, 0.6181], ["Si", 0.3337, 0.6679, 0.6198], ["Si", 0.336, 0.1699, 0.6163], ["Si", 0.4983, 0.499, 0.6213], ["Si", 0.666, 0.8315, 0.6213], ["Si", 0.5013, 0.0042, 0.621], ["Si", 0.6687, 0.3365, 0.6201], ["Si", 0.8348, 0.6667, 0.6218], ["Si", 0.8318, 0.1634, 0.6187], ["C", 0.1687, 0.6684, 0.6049], ["C", 0.3361, 0.0019, 0.6046], ["C", 0.166, 0.1656, 0.6042], ["C", 0.3321, 0.4989, 0.6063], ["C", 0.5015, 0.8356, 0.6067], ["C", 0.5029, 0.3375, 0.6051], ["C", 0.6671, 0.6656, 0.6071], ["C", 0.8335, 0.9971, 0.6059], ["C", 0.6673, 0.1677, 0.6058], ["C", 0.8347, 0.5029, 0.6057], ["C", 0.9992, 0.8326, 0.6059], ["C", 0.9981, 0.334, 0.6056], ["Si", 0.1671, 0.6668, 0.5626], ["Si", 0.3343, 0.0, 0.5624], ["Si", 0.166, 0.1661, 0.5622], ["Si", 0.3334, 0.4997, 0.5631], ["Si", 0.5005, 0.8341, 0.5635], ["Si", 0.5012, 0.335, 0.5627], ["Si", 0.667, 0.6661, 0.5636], ["Si", 0.833, 0.9987, 0.5631], ["Si", 0.6664, 0.1666, 0.5631], ["Si", 0.8334, 0.5009, 0.5631], ["Si", 0.999, 0.8327, 0.563], ["Si", 0.9993, 0.3336, 0.5628], ["C", 0.1667, 0.5, 0.5487], ["C", 0.3333, 0.8333, 0.5487], ["C", 0.1667, 1.0, 0.5487], ["C", 0.3333, 0.3333, 0.5487], ["C", 0.5, 0.6667, 0.5487], ["C", 0.5, 0.1667, 0.5487], ["C", 0.6667, 0.5, 0.5487], ["C", 0.8333, 0.8333, 0.5487], ["C", 0.6667, 1.0, 0.5487], ["C", 0.8333, 0.3333, 0.5487], ["C", 0.0, 0.6667, 0.5487], ["C", 0.0, 0.1667, 0.5487], ["Si", 0.1667, 0.5, 0.5059], ["Si", 0.3333, 0.8333, 0.5059], ["Si", 0.1667, 1.0, 0.5059], ["Si", 0.3333, 0.3333, 0.5059], ["Si", 0.5, 0.6667, 0.5059], ["Si", 0.5, 0.1667, 0.5059], ["Si", 0.6667, 0.5, 0.5059], ["Si", 0.8333, 0.8333, 0.5059], ["Si", 0.6667, 1.0, 0.5059], ["Si", 0.8333, 0.3333, 0.5059], ["Si", 0.0, 0.6667, 0.5059], ["Si", 0.0, 0.1667, 0.5059], ["C", 0.1667, 0.6667, 0.4916], ["C", 0.3333, 0.0, 0.4916], ["C", 0.1667, 0.1667, 0.4916], ["C", 0.3333, 0.5, 0.4916], ["C", 0.5, 0.8333, 0.4916], ["C", 0.5, 0.3333, 0.4916], ["C", 0.6667, 0.6667, 0.4916], ["C", 0.8333, 0.0, 0.4916], ["C", 0.6667, 0.1667, 0.4916], ["C", 0.8333, 0.5, 0.4916], ["C", 0.0, 0.8333, 0.4916], ["C", 0.0, 0.3333, 0.4916], ["Si", 0.1667, 0.6667, 0.4489], ["Si", 0.3333, 0.0, 0.4489], ["Si", 0.1667, 0.1667, 0.4489], ["Si", 0.3333, 0.5, 0.4489], ["Si", 0.5, 0.8333, 0.4489], ["Si", 0.5, 0.3333, 0.4489], ["Si", 0.6667, 0.6667, 0.4489], ["Si", 0.8333, 0.0, 0.4489], ["Si", 0.6667, 0.1667, 0.4489], ["Si", 0.8333, 0.5, 0.4489], ["Si", 0.0, 0.8333, 0.4489], ["Si", 0.0, 0.3333, 0.4489], ["C", 1.0, 0.5, 0.4348], ["C", 0.1667, 0.8333, 0.4348], ["C", 0.0, 0.0, 0.4348], ["C", 0.1667, 0.3333, 0.4348], ["C", 0.3333, 0.6667, 0.4348], ["C", 0.3333, 0.1667, 0.4348], ["C", 0.5, 0.5, 0.4348], ["C", 0.6667, 0.8333, 0.4348], ["C", 0.5, 1.0, 0.4348], ["C", 0.6667, 0.3333, 0.4348], ["C", 0.8333, 0.6667, 0.4348], ["C", 0.8333, 0.1667, 0.4348], ["Si", 1.0, 0.5, 0.392], ["Si", 0.1667, 0.8333, 0.392], ["Si", 0.0, 0.0, 0.392], ["Si", 0.1667, 0.3333, 0.392], ["Si", 0.3333, 0.6667, 0.392], ["Si", 0.3333, 0.1667, 0.392], ["Si", 0.5, 0.5, 0.392], ["Si", 0.6667, 0.8333, 0.392], ["Si", 0.5, 1.0, 0.392], ["Si", 0.6667, 0.3333, 0.392], ["Si", 0.8333, 0.6667, 0.392], ["Si", 0.8333, 0.1667, 0.392], ["C", 0.1667, 0.6667, 0.3777], ["C", 0.3333, 0.0, 0.3777], ["C", 0.1667, 0.1667, 0.3777], ["C", 0.3333, 0.5, 0.3777], ["C", 0.5, 0.8333, 0.3777], ["C", 0.5, 0.3333, 0.3777], ["C", 0.6667, 0.6667, 0.3777], ["C", 0.8333, 0.0, 0.3777], ["C", 0.6667, 0.1667, 0.3777], ["C", 0.8333, 0.5, 0.3777], ["C", 0.0, 0.8333, 0.3777], ["C", 0.0, 0.3333, 0.3777], ["H", 0.1667, 0.6667, 0.3535], ["H", 0.3333, 0.0, 0.3535], ["H", 0.1667, 0.1667, 0.3535], ["H", 0.3333, 0.5, 0.3535], ["H", 0.5, 0.8333, 0.3535], ["H", 0.5, 0.3333, 0.3535], ["H", 0.6667, 0.6667, 0.3535], ["H", 0.8333, 0.0, 0.3535], ["H", 0.6667, 0.1667, 0.3535], ["H", 0.8333, 0.5, 0.3535], ["H", 0.0, 0.8333, 0.3535], ["H", 0.0, 0.3333, 0.3535], ["Si", 0.9973, 0.497, 0.0003], ["Si", 0.1667, 0.8393, 0.0009], ["Si", 0.0001, 0.9994, 0.9999], ["Si", 0.1638, 0.3315, 0.9998], ["Si", 0.3322, 0.6671, 0.9992], ["Si", 0.3334, 0.1658, 0.0006], ["Si", 0.4996, 0.4984, 0.0002], ["Si", 0.6652, 0.832, 0.9998], ["Si", 0.499, 0.9978, 0.0], ["Si", 0.6666, 0.3317, 0.0007], ["Si", 0.8346, 0.6669, 0.0004], ["Si", 0.8267, 0.159, 0.0009], ["C", 0.1658, 0.6671, 0.0133], ["C", 0.3353, 0.0018, 0.0147], ["C", 0.1669, 0.167, 0.014], ["C", 0.3321, 0.4995, 0.0131], ["C", 0.4988, 0.8311, 0.014], ["C", 0.4994, 0.3331, 0.0142], ["C", 0.6656, 0.6653, 0.0138], ["C", 0.832, 0.9957, 0.0143], ["C", 0.6639, 0.1646, 0.0148], ["C", 0.8329, 0.4993, 0.0143], ["C", 0.9983, 0.8333, 0.0149], ["C", 0.9973, 0.3299, 0.0139], ["Si", 0.1666, 0.6668, 0.0565], ["Si", 0.3341, 0.0006, 0.0571], ["Si", 0.1666, 0.1667, 0.0568], ["Si", 0.3331, 0.5, 0.0566], ["Si", 0.4997, 0.8328, 0.0568], ["Si", 0.4997, 0.3332, 0.057], ["Si", 0.6665, 0.6666, 0.0568], ["Si", 0.8329, 0.9986, 0.0569], ["Si", 0.6658, 0.1661, 0.0571], ["Si", 0.8334, 0.4999, 0.0569], ["Si", 0.9994, 0.8333, 0.0571], ["Si", 0.9994, 0.3325, 0.0568], ["C", 0.1667, 0.5, 0.0711], ["C", 0.3333, 0.8333, 0.0711], ["C", 0.1667, 1.0, 0.0711], ["C", 0.3333, 0.3333, 0.0711], ["C", 0.5, 0.6667, 0.0711], ["C", 0.5, 0.1667, 0.0711], ["C", 0.6667, 0.5, 0.0711], ["C", 0.8333, 0.8333, 0.0711], ["C", 0.6667, 1.0, 0.0711], ["C", 0.8333, 0.3333, 0.0711], ["C", 0.0, 0.6667, 0.0711], ["C", 0.0, 0.1667, 0.0711], ["Si", 0.1667, 0.5, 0.1139], ["Si", 0.3333, 0.8333, 0.1139], ["Si", 0.1667, 1.0, 0.1139], ["Si", 0.3333, 0.3333, 0.1139], ["Si", 0.5, 0.6667, 0.1139], ["Si", 0.5, 0.1667, 0.1139], ["Si", 0.6667, 0.5, 0.1139], ["Si", 0.8333, 0.8333, 0.1139], ["Si", 0.6667, 1.0, 0.1139], ["Si", 0.8333, 0.3333, 0.1139], ["Si", 0.0, 0.6667, 0.1139], ["Si", 0.0, 0.1667, 0.1139], ["C", 0.1667, 0.6667, 0.1281], ["C", 0.3333, 0.0, 0.1281], ["C", 0.1667, 0.1667, 0.1281], ["C", 0.3333, 0.5, 0.1281], ["C", 0.5, 0.8333, 0.1281], ["C", 0.5, 0.3333, 0.1281], ["C", 0.6667, 0.6667, 0.1281], ["C", 0.8333, 0.0, 0.1281], ["C", 0.6667, 0.1667, 0.1281], ["C", 0.8333, 0.5, 0.1281], ["C", 0.0, 0.8333, 0.1281], ["C", 0.0, 0.3333, 0.1281], ["Si", 0.1667, 0.6667, 0.1708], ["Si", 0.3333, 0.0, 0.1708], ["Si", 0.1667, 0.1667, 0.1708], ["Si", 0.3333, 0.5, 0.1708], ["Si", 0.5, 0.8333, 0.1708], ["Si", 0.5, 0.3333, 0.1708], ["Si", 0.6667, 0.6667, 0.1708], ["Si", 0.8333, 0.0, 0.1708], ["Si", 0.6667, 0.1667, 0.1708], ["Si", 0.8333, 0.5, 0.1708], ["Si", 0.0, 0.8333, 0.1708], ["Si", 0.0, 0.3333, 0.1708], ["C", 1.0, 0.5, 0.1849], ["C", 0.1667, 0.8333, 0.1849], ["C", 0.0, 0.0, 0.1849], ["C", 0.1667, 0.3333, 0.1849], ["C", 0.3333, 0.6667, 0.1849], ["C", 0.3333, 0.1667, 0.1849], ["C", 0.5, 0.5, 0.1849], ["C", 0.6667, 0.8333, 0.1849], ["C", 0.5, 1.0, 0.1849], ["C", 0.6667, 0.3333, 0.1849], ["C", 0.8333, 0.6667, 0.1849], ["C", 0.8333, 0.1667, 0.1849], ["Si", 1.0, 0.5, 0.2278], ["Si", 0.1667, 0.8333, 0.2278], ["Si", 0.0, 0.0, 0.2278], ["Si", 0.1667, 0.3333, 0.2278], ["Si", 0.3333, 0.6667, 0.2278], ["Si", 0.3333, 0.1667, 0.2278], ["Si", 0.5, 0.5, 0.2278], ["Si", 0.6667, 0.8333, 0.2278], ["Si", 0.5, 1.0, 0.2278], ["Si", 0.6667, 0.3333, 0.2278], ["Si", 0.8333, 0.6667, 0.2278], ["Si", 0.8333, 0.1667, 0.2278], ["C", 0.1667, 0.6667, 0.242], ["C", 0.3333, 0.0, 0.242], ["C", 0.1667, 0.1667, 0.242], ["C", 0.3333, 0.5, 0.242], ["C", 0.5, 0.8333, 0.242], ["C", 0.5, 0.3333, 0.242], ["C", 0.6667, 0.6667, 0.242], ["C", 0.8333, 0.0, 0.242], ["C", 0.6667, 0.1667, 0.242], ["C", 0.8333, 0.5, 0.242], ["C", 0.0, 0.8333, 0.242], ["C", 0.0, 0.3333, 0.242], ["H", 0.1667, 0.6667, 0.2662], ["H", 0.3333, 0.0, 0.2662], ["H", 0.1667, 0.1667, 0.2662], ["H", 0.3333, 0.5, 0.2662], ["H", 0.5, 0.8333, 0.2662], ["H", 0.5, 0.3333, 0.2662], ["H", 0.6667, 0.6667, 0.2662], ["H", 0.8333, 0.0, 0.2662], ["H", 0.6667, 0.1667, 0.2662], ["H", 0.8333, 0.5, 0.2662], ["H", 0.0, 0.8333, 0.2662], ["H", 0.0, 0.3333, 0.2662], ["O", 0.203, 0.6834, 0.851], ["O", 0.153, 0.633, 0.7759], ["O", 0.8318, 0.1481, 0.6558], ["Hf", 0.2873, 0.0865, 0.6902], ["O", 0.0117, 0.1402, 0.9087], ["O", 0.842, 0.6715, 0.6605], ["O", 0.3805, 0.3184, 0.764], ["O", 0.169, 0.8606, 0.965], ["O", 0.9757, 0.3226, 0.6998], ["O", 0.9223, 0.5166, 0.8342], ["O", 0.4486, 0.5528, 0.806], ["Hf", 0.6521, 0.6627, 0.6869], ["O", 0.6864, 0.4868, 0.7804], ["O", 0.1461, 0.3107, 0.6551], ["Sm", 0.0001, 0.4425, 0.7418], ["O", 0.699, 0.0352, 0.7777], ["Hf", 0.1691, 0.2091, 0.7511], ["Hf", 0.634, 0.1594, 0.8709], ["O", 0.3414, 0.1781, 0.6527], ["O", 0.2633, 0.8988, 0.7955], ["O", 0.2121, 0.8858, 0.7071], ["O", 0.6911, 0.6104, 0.8464], ["Hf", 0.052, 0.4841, 0.8689], ["O", 0.8095, 0.1395, 0.9649], ["Sm", 0.7087, 0.2173, 0.6902], ["Sm", 0.4308, 0.8405, 0.6943], ["O", 0.2047, 0.2079, 0.705], ["O", 0.0404, 0.1093, 0.7894], ["O", 0.1783, 0.9711, 0.9032], ["Hf", 0.5083, 0.8614, 0.9311], ["O", 0.9955, 0.4914, 0.9631], ["O", 0.6564, 0.4935, 0.9101], ["Hf", 0.1737, 0.8181, 0.7505], ["O", 0.1562, 0.4907, 0.9087], ["O", 0.9806, 0.6245, 0.8905], ["Sm", 0.4736, 0.3681, 0.8161], ["O", 0.6722, 0.9963, 0.8986], ["O", 0.1812, 0.6334, 0.7092], ["Hf", 0.0918, 0.6929, 0.8144], ["O", 0.4969, 0.9817, 0.9632], ["Hf", 0.3204, 0.4887, 0.9318], ["O", 0.7515, 0.1565, 0.8344], ["Sm", 0.759, 0.3276, 0.8003], ["O", 0.3292, 0.3141, 0.9162], ["Sm", 0.9354, 0.2951, 0.9326], ["O", 0.3951, 0.8636, 0.7488], ["Hf", 0.943, 0.1818, 0.8189], ["O", 0.663, 0.9943, 0.7115], ["O", 0.2741, 0.1649, 0.8276], ["Sm", 0.1117, 0.6908, 0.9335], ["O", 0.9598, 0.0999, 0.73], ["O", 0.799, 0.8026, 0.7188], ["Hf", 0.1616, 0.1034, 0.9312], ["O", 0.5002, 0.4974, 0.9617], ["O", 0.4644, 0.8049, 0.8071], ["Hf", 0.6884, 0.6732, 0.9349], ["O", 0.6604, 0.8169, 0.6586], ["O", 0.1722, 0.8444, 0.6547], ["O", 0.7497, 0.3228, 0.7411], ["O", 0.7071, 0.7762, 0.7727], ["Hf", 0.0449, 0.6869, 0.6833], ["Hf", 0.2589, 0.8898, 0.8717], ["Hf", 0.7634, 0.9555, 0.7431], ["O", 0.9669, 0.6602, 0.7288], ["O", 0.4955, 0.507, 0.6589], ["O", 0.0133, 0.0093, 0.9632], ["O", 0.0089, 0.5264, 0.6562], ["O", 0.9838, 0.7605, 0.7833], ["O", 0.3331, 0.6654, 0.9609], ["Hf", 0.5593, 0.3259, 0.7453], ["O", 0.5292, 0.1706, 0.9075], ["Hf", 0.5159, 0.3065, 0.9334], ["O", 0.6758, 0.3427, 0.6563], ["Hf", 0.7984, 0.6653, 0.753], ["O", 0.5023, 0.0146, 0.6583], ["O", 0.0113, 0.0091, 0.6572], ["Hf", 0.8492, 0.9835, 0.8869], ["O", 0.8166, 0.8041, 0.9034], ["O", 0.4446, 0.012, 0.8523], ["O", 0.0673, 0.3295, 0.8478], ["O", 0.4998, 0.6664, 0.9155], ["Hf", 0.9891, 0.1534, 0.6832], ["Hf", 0.1428, 0.0007, 0.8054], ["O", 0.6603, 0.3298, 0.9639], ["O", 0.1833, 0.0186, 0.7566], ["Hf", 0.776, 0.5243, 0.8706], ["Sm", 0.2642, 0.4807, 0.6907], ["O", 0.0971, 0.8576, 0.8407], ["O", 0.3317, 0.667, 0.6568], ["O", 0.8665, 0.9787, 0.8429], ["O", 0.1651, 0.3378, 0.9619], ["O", 0.5269, 0.1893, 0.7853], ["O", 0.8314, 0.6696, 0.9633], ["O", 0.9556, 0.3208, 0.7878], ["O", 0.4828, 0.6608, 0.7127], ["Sm", 0.6425, 0.7651, 0.8209], ["Sm", 0.3774, 0.6252, 0.7666], ["O", 0.4739, 0.1764, 0.7118], ["O", 0.6537, 0.8197, 0.9618], ["O", 0.6472, 0.517, 0.7217], ["O", 0.8454, 0.3345, 0.8877], ["O", 0.3374, 0.1728, 0.9628], ["Hf", 0.4875, 0.976, 0.7869], ["O", 0.3329, 0.8195, 0.9074], ["O", 0.6362, 0.3309, 0.8494], ["O", 0.2029, 0.4136, 0.7441]]}, "definitions": "The barrier for holes is the channel's valence edge less the insulator's, and that for electrons is the insulator's conduction edge less the channel's. By our own rule, the glass's valence edge passes over one filled level for every 20 anions, which in oxides usually puts it 0.2 to 0.7 eV under the highest, and with nitrogen can put it further. Its conduction edge passes over up to as many empty levels that are spread over fewer than ten atoms.", "run_times": ["r²SCAN and HSE06 on the channel's crystal in our DFT code (8 atoms): 8 s on 16 vCPUs (Intel Xeon).", "melt, quench and vibrations of the glass with PET-MAD, 6 runs (97 atoms): 1,700 to 1,896 s each on 4 vCPUs (AMD EPYC).", "r²SCAN relaxation of the glass in our DFT code, 6 runs (97 atoms): 146 to 876 s each on 16 vCPUs (AMD EPYC, Intel Xeon).", "levels of the glass in our DFT code, once with HSE06 and twice with dielectric-dependent PBE0, 6 runs (97 atoms): 410 to 712 s each on 16 vCPUs (AMD EPYC, Intel Xeon).", "melt and quench of the insulator on the channel with PET-MAD, 10 runs (274 atoms): 766 to 1,724 s each on 16 vCPUs (AMD EPYC, Intel Xeon).", "r²SCAN relaxation of the stack in our DFT code, 10 runs (370 atoms): 280 to 985 s each on 16 vCPUs (Intel Xeon)."]}